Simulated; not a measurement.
{"formula": "Pr2Te4O11", "space_group": "C2/c", "property": "relaxed structure and ground state", "method": {"name": "SCAN", "program": "VASP 6.6.1", "in_general": "The crystal is relaxed with density functional theory in VASP, a plane-wave PAW code, using SCAN, a meta-GGA functional, with spin. DFT starts from a learned potential's guess (PET-MAD or PET-OMat) where that lies near the starting structure, and from the starting structure too where the guess goes far. A few collinear magnetic orders are tried wherever a moment survives, and the relaxation keeps the starting symmetry unless such an order lowers it. All this is at 0 K, for perfectly ordered crystals, without zero-point energy, spin–orbit coupling, a Hubbard U or long-range dispersion forces. VASP gives the energies, forces and stresses, and our own optimiser moves the atoms and the cell, with the stress corrected for the finite cutoff.", "caveats": ["Holding 4f in the core can leave false steps in formation energy against La and Lu, which keep it in the valence. We haven't measured them in SCAN. A frozen 4f shell overstates the lanthanides' contraction. In our r²SCAN tests against measured cells, insulators' volumes were typically 2% too large with Pr or Nd and 1 to 2% too small with Dy to Tm, against 0.5% too large with Y, La or Lu.", "Pr's filled 4f level can really lie above the anions' bands, and narrow the gap greatly. Pr₂O₃'s measured optical gap is 3.9 eV (quoted by Boust et al., arXiv:2110.00400), while in our test HSE06 gave 5.3 with that shell frozen.", "Our PAW files hold the 4f electrons of Pr in the core, as those of a trivalent ion, so its 4f moments and levels are left out unless a method treats that shell by name."]}, "notes": ["Pr is calculated as trivalent, with its 4f electrons held in the core, so their moment and levels are left out."], "values": {"volume_Å3_per_atom": 15.52, "density_g_per_cm3": 6.09, "formation_energy_eV_per_atom": -1.983, "band_gap_eV": 3.73, "least_direct_gap_eV": 3.91, "magnetic_order_without_4f_moments": "none"}, "structure": {"cell": {"a": 12.716, "b": 5.253, "c": 16.405, "beta": 105.61}, "sites": [["Pr", "8f", 0.118, 0.2442, 0.0374], ["Te", "8f", 0.1199, 0.2278, 0.7022], ["Te", "8f", 0.1302, 0.2193, 0.3716], ["O", "4e", 0, 0.6476, 0.25], ["O", "8f", 0.0262, 0.0952, 0.6015], ["O", "8f", 0.0733, 0.3757, 0.4533], ["O", "8f", 0.1458, 0.4455, 0.1722], ["O", "8f", 0.2069, 0.0411, 0.9413], ["O", "8f", 0.2512, 0.4294, 0.3719]], "relaxed_in": "SCAN", "starting_structure": "a measured one from the Crystallography Open Database", "before_relaxation": {"space_group": "C2/c", "cell": {"a": 12.688, "b": 5.236, "c": 16.292, "beta": 106.05}, "sites": [["Pr", "8f", 0.1189, 0.2442, 0.0376], ["Te", "8f", 0.1198, 0.2296, 0.703], ["Te", "8f", 0.1295, 0.2224, 0.3714], ["O", "4e", 0, 0.6458, 0.25], ["O", "8f", 0.0266, 0.0948, 0.6014], ["O", "8f", 0.0724, 0.3795, 0.4528], ["O", "8f", 0.1476, 0.4453, 0.1727], ["O", "8f", 0.2068, 0.0394, 0.9422], ["O", "8f", 0.2495, 0.4336, 0.3703]]}}, "measured": ["Measured at an unlisted temperature: a = 12.688 Å, b = 5.236 Å, c = 16.292 Å and β = 106.05° (Ijjaali et al., Journal of Alloys and Compounds 354, 115, 2003; COD 1531569). The relaxed volume is 1.5% larger. In the measured cell, the relaxed fractional coordinates put every atom within 0.04 Å of its measured place."], "notes_on_the_results": {"notes": ["Relaxed Pr₂Te₄O₁₁: space group C2/c, 34 atoms in the primitive cell, 15.52 Å³ per atom, 6.09 g/cm³", "Neighbours: Pr has 8 O at 2.39 to 2.63 Å [1 more O at 3.52 Å]. Te1 has 4 O (3 at 1.84 to 2.00 and 1 at 2.43 Å) [TeO₃ trigonal pyramid]. Te2 has 3 O (2 at 1.88 and 1 at 1.89 Å) [TeO₃ trigonal pyramid]. O1 has 2 Te at 2.00 Å (142° apart). O2, O3 and O5 have 1 Te at 1.88 to 1.89 Å and 2 Pr at 2.41 to 2.63 Å. O4 has 1 Te at 1.84 Å and 1 Pr at 2.39 Å. O6 has 2 Te at 1.89 and 2.43 Å and 1 Pr at 2.53 Å. The shortest Pr–Pr distance is 3.87 Å.", "Formation energy: −1.983 eV per atom, from double hcp Pr (space group P6_3/mmc), trigonal Te (space group P3_121) and O₂ molecules.", "Holding 4f in the core can leave false steps in formation energy against La and Lu, which keep it in the valence. We haven't measured them in SCAN. A frozen 4f shell overstates the lanthanides' contraction. In our r²SCAN tests against measured cells, insulators' volumes were typically 2% too large with Pr or Nd and 1 to 2% too small with Dy to Tm, against 0.5% too large with Y, La or Lu. Pr's filled 4f level can really lie above the anions' bands, and narrow the gap greatly. Pr₂O₃'s measured optical gap is 3.9 eV (quoted by Boust et al., arXiv:2110.00400), while in our test HSE06 gave 5.3 with that shell frozen.", "Magnetism: no moments survive from a start with parallel spins. Pr's 4f moment is left out, since its 4f electrons are held in the core.", "Band gap (SCAN): 3.73 eV, indirect, from Γ to a point near k = (0, 0.56, 0). The least direct gap is 3.91 eV, at a point near k = (1, 0.34, 0). Here k is in the reciprocal axes of the conventional cell."]}, "run_times": {"this_calculation": ["The learned potential PET-OMat, first guess at the structure, which DFT may not use (34 atoms): 18 s on 4 vCPUs (AMD EPYC).", "VASP, SCAN single point, 2 runs (34 atoms): 2.9 min (12 k-points, spin-polarised, light settings) and 7.3 min (48 k-points) on 16 vCPUs.", "The learned potential PET-OMat, finite-difference Hessian to precondition DFT's relaxation (34 atoms): 21 s on 4 vCPUs (AMD EPYC).", "VASP, SCAN relaxation (34 atoms, 12 k-points, 7 steps): 11 min on 16 vCPUs (Intel Xeon).", "VASP, SCAN single point with band energies (34 atoms, 25 k-points, bands at 109 k-points): 33 min on 16 vCPUs (Intel Xeon).", "Together these used 15 vCPU-hours."]}}